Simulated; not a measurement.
{"material": "amorphous Mg₀.₆P₀.₄O₁.₆ on GaN", "family": "amorphous insulators on GaN and silicon carbide", "design": {"channel": "GaN", "host": "Mg", "guest": "P", "share": 0.4, "nitrogen": 0}, "what": "one cell of amorphous Mg₀.₆P₀.₄O₁.₆", "formula": "Mg27O72P18", "method": "Quenched from the melt with the learned potential PET-MAD, which also gave the vibrations, and relaxed with its cell in r²SCAN (our DFT code). The gap with vibrations is from one snapshot, so its difference from the gap at rest is noisy. A gap is at Γ. It passes over one filled level for every 20 anions, and up to as many empty ones that are spread over fewer than ten atoms. The optical permittivity is from r²SCAN in VASP.", "check_against_measurements": {"summary": "Barriers for holes were compared with 18 photoemission values from three groups, mostly of simple oxides on GaN. A change of insulator within one group's values was 0.63 eV off, against 1.03 eV for predicting no change, but among the metal oxides alone it was hardly better than predicting no change. Barriers for electrons failed the same check (1.6 eV off, no better than no change), and oxynitrides, the interface's own dipole and the other properties are unchecked.", "properties": {"barrier for holes": {"bar": "missed, with an error in a change of 0.63 eV, where 0.5 was allowed and predicting no change gives 1.03", "least_change_taken_as_resolved": "0.65 eV"}}, "failed": {"barrier for electrons": "an error in a change of 1.63 eV, against a bar of 0.50 and 1.60 for predicting no change"}}, "known_limit": "Against 12 measured cases on GaN and SiC, ten of this method's conduction edges were within about 0.8 eV, as often high as low. MgO's was about 3 eV too low, and that of an oxide of Al and Ti 1.5 eV too high. So a change in the barrier for electrons between insulators was no better than predicting none.", "caveats": ["By our own rule, a cell is partly crystallised if its cations' strongest Bragg peak is over half a perfect crystal's. Glassy ones have 0.15 to 0.4 of it, and some lie between.", "The hybrid's gaps of these glasses can miss those of real films by about 2 eV either way. Silica's is 9.9 eV against a measured 8.9 (Afanas'ev and Stesmans, 2000), and MgO's barriers on GaN are 2.3 eV for holes and 0.1 for electrons, against a measured 1.2 and 2.8 (Supardan and colleagues, 2019)."], "quench_ps": 13.8, "partly_crystallised": false, "density_g_cm3": 2.408, "optical_permittivity_zz": 2.212, "gap_ev": {"r2scan": 5.239, "hse06": 6.346, "dielectric_dependent_pbe0": 9.164, "dielectric_dependent_pbe0_with_vibrations": 8.761}, "cations": {"Mg": {"anions_around": 4.63, "median_bond_angstrom": 2.012}, "P": {"anions_around": 4.0, "median_bond_angstrom": 1.542}}, "largest_force_left_ev_angstrom": 0.05, "structure_from_learned_potential": {"lattice_angstrom": [[11.827, 0.0, 0.0], [0.0, 11.827, 0.0], [0.0, 0.0, 11.827]], "sites_fractional": [["O", 0.5149, 0.6697, 0.0844], ["Mg", 0.3267, 0.9665, 0.6852], ["O", 0.1703, 0.565, 0.2863], ["O", 0.9493, 0.8663, 0.3379], ["Mg", 0.9306, 0.036, 0.3763], ["O", 0.0816, 0.5652, 0.0866], ["P", 0.1543, 0.4438, 0.7685], ["P", 0.9693, 0.0561, 0.8633], ["P", 0.8153, 0.3966, 0.0401], ["O", 0.1731, 0.3186, 0.0104], ["O", 0.358, 0.6292, 0.5141], ["Mg", 0.6624, 0.7843, 0.5949], ["O", 0.8726, 0.2929, 0.5699], ["P", 0.0656, 0.5886, 0.2145], ["O", 0.1174, 0.5194, 0.8683], ["O", 0.0952, 0.918, 0.1857], ["Mg", 0.3418, 0.615, 0.335], ["Mg", 0.1634, 0.3924, 0.3606], ["O", 0.3146, 0.9462, 0.0401], ["P", 0.4151, 0.3615, 0.4349], ["O", 0.8661, 0.0379, 0.2113], ["O", 0.0424, 0.1817, 0.0935], ["O", 0.0377, 0.7213, 0.2103], ["O", 0.0925, 0.0995, 0.8618], ["O", 0.7151, 0.596, 0.7337], ["P", 0.7733, 0.6931, 0.8135], ["O", 0.6976, 0.3811, 0.7338], ["O", 0.6726, 0.6643, 0.4781], ["P", 0.6341, 0.4881, 0.7624], ["O", 0.1185, 0.482, 0.6523], ["O", 0.6881, 0.9535, 0.5972], ["P", 0.8912, 0.3121, 0.4435], ["O", 0.5515, 0.0069, 0.4452], ["O", 0.341, 0.9838, 0.2978], ["O", 0.6049, 0.9877, 0.2123], ["O", 0.2496, 0.1747, 0.1475], ["O", 0.0852, 0.3271, 0.7808], ["Mg", 0.0252, 0.2731, 0.9332], ["P", 0.3899, 0.7539, 0.5359], ["O", 0.6605, 0.1927, 0.2398], ["O", 0.3047, 0.8961, 0.8335], ["P", 0.6647, 0.0339, 0.496], ["Mg", 0.7464, 0.1764, 0.9326], ["Mg", 0.5727, 0.0231, 0.8945], ["O", 0.7166, 0.6125, 0.2737], ["Mg", 0.2661, 0.8861, 0.1907], ["Mg", 0.7522, 0.9259, 0.2691], ["P", 0.3884, 0.6703, 0.0824], ["O", 0.766, 0.7952, 0.731], ["O", 0.3382, 0.5545, 0.0647], ["O", 0.5935, 0.5009, 0.8818], ["O", 0.3066, 0.1507, 0.7494], ["Mg", 0.2077, 0.4828, 0.0083], ["O", 0.4498, 0.2502, 0.3747], ["O", 0.4771, 0.0363, 0.7308], ["Mg", 0.4955, 0.9115, 0.3242], ["Mg", 0.6648, 0.2232, 0.6904], ["O", 0.639, 0.8038, 0.3202], ["O", 0.7277, 0.3266, 0.9812], ["O", 0.0848, 0.0459, 0.4337], ["O", 0.5351, 0.4148, 0.4521], ["Mg", 0.2638, 0.9193, 0.4353], ["Mg", 0.9762, 0.5642, 0.9467], ["O", 0.9475, 0.9729, 0.9586], ["Mg", 0.0262, 0.3498, 0.6074], ["Mg", 0.6255, 0.275, 0.3953], ["O", 0.9631, 0.5334, 0.2616], ["O", 0.2166, 0.2105, 0.3991], ["O", 0.7773, 0.5186, 0.0656], ["O", 0.3998, 0.8077, 0.417], ["P", 0.1667, 0.13, 0.488], ["O", 0.4468, 0.1421, 0.9084], ["P", 0.6367, 0.676, 0.3501], ["O", 0.0051, 0.3791, 0.4389], ["Mg", 0.99, 0.0209, 0.1085], ["Mg", 0.6383, 0.597, 0.0095], ["O", 0.1631, 0.8156, 0.3515], ["O", 0.2579, 0.0525, 0.544], ["O", 0.6469, 0.1008, 0.0422], ["O", 0.6929, 0.0935, 0.8031], ["O", 0.7864, 0.3705, 0.3873], ["Mg", 0.3446, 0.1481, 0.293], ["O", 0.934, 0.0109, 0.7486], ["Mg", 0.358, 0.1087, 0.0425], ["Mg", 0.8299, 0.1969, 0.2259], ["O", 0.9051, 0.2023, 0.3744], ["Mg", 0.5296, 0.5707, 0.5216], ["O", 0.8917, 0.6545, 0.8407], ["Mg", 0.8115, 0.4843, 0.2576], ["O", 0.3576, 0.3462, 0.5484], ["O", 0.9262, 0.4055, 0.97], ["O", 0.3382, 0.7281, 0.189], ["O", 0.5017, 0.752, 0.6015], ["Mg", 0.1538, 0.1803, 0.7377], ["O", 0.4962, 0.2506, 0.7323], ["O", 0.3362, 0.4351, 0.3602], ["P", 0.0582, 0.8337, 0.28], ["O", 0.111, 0.202, 0.5826], ["O", 0.4713, 0.1416, 0.1576], ["O", 0.8424, 0.3454, 0.1576], ["O", 0.3009, 0.8299, 0.5925], ["P", 0.5957, 0.1072, 0.1629], ["O", 0.9032, 0.1685, 0.8919], ["O", 0.5338, 0.5034, 0.6785], ["Mg", 0.4094, 0.3912, 0.6942], ["O", 0.1275, 0.3368, 0.2146], ["O", 0.6656, 0.1618, 0.5308], ["Mg", 0.7792, 0.9673, 0.7334], ["O", 0.517, 0.6256, 0.3476], ["O", 0.2793, 0.4197, 0.7874], ["O", 0.7019, 0.7151, 0.9158], ["P", 0.3662, 0.8742, 0.9418], ["O", 0.3422, 0.7456, 0.9775], ["P", 0.4312, 0.1479, 0.7782], ["P", 0.1482, 0.253, 0.1227], ["O", 0.4926, 0.8917, 0.9405], ["O", 0.7646, 0.0112, 0.4148]]}, "structure_after_r2scan": {"lattice_angstrom": [[11.705, -0.049, 0.079], [-0.049, 11.605, -0.008], [0.079, -0.008, 12.009]], "sites_fractional": [["O", 0.5172, 0.6729, 0.0765], ["Mg", 0.3244, 0.9648, 0.6862], ["O", 0.1776, 0.5698, 0.2857], ["O", 0.9379, 0.8648, 0.3368], ["Mg", 0.9214, 0.0385, 0.3712], ["O", 0.077, 0.5651, 0.0943], ["P", 0.1453, 0.4464, 0.774], ["P", 0.978, 0.0441, 0.8797], ["P", 0.8188, 0.4064, 0.041], ["O", 0.1756, 0.314, 0.0152], ["O", 0.3626, 0.618, 0.5218], ["Mg", 0.6777, 0.7813, 0.5828], ["O", 0.8695, 0.2781, 0.568], ["P", 0.07, 0.594, 0.2199], ["O", 0.1158, 0.5214, 0.8763], ["O", 0.1007, 0.9296, 0.2077], ["Mg", 0.3448, 0.6162, 0.3367], ["Mg", 0.1632, 0.3901, 0.3651], ["O", 0.3117, 0.9513, 0.0362], ["P", 0.4139, 0.3568, 0.4353], ["O", 0.8638, 0.0379, 0.2069], ["O", 0.0352, 0.1856, 0.1071], ["O", 0.048, 0.7297, 0.2109], ["O", 0.0951, 0.108, 0.8706], ["O", 0.7182, 0.5987, 0.725], ["P", 0.7813, 0.697, 0.802], ["O", 0.7035, 0.3802, 0.735], ["O", 0.6855, 0.6591, 0.4638], ["P", 0.6371, 0.4892, 0.7585], ["O", 0.1062, 0.4891, 0.6622], ["O", 0.6956, 0.9553, 0.5923], ["P", 0.8881, 0.3097, 0.4454], ["O", 0.5445, 0.9928, 0.4514], ["O", 0.3408, 0.9791, 0.3011], ["O", 0.5994, 0.9891, 0.2089], ["O", 0.2446, 0.1695, 0.1522], ["O", 0.0733, 0.3282, 0.7863], ["Mg", 0.0266, 0.2633, 0.9395], ["P", 0.3958, 0.7456, 0.5349], ["O", 0.6616, 0.1964, 0.2304], ["O", 0.2995, 0.8941, 0.8338], ["P", 0.6594, 0.031, 0.4924], ["Mg", 0.7423, 0.1851, 0.9279], ["Mg", 0.5732, 0.0232, 0.8888], ["O", 0.7154, 0.6088, 0.2584], ["Mg", 0.2682, 0.8922, 0.186], ["Mg", 0.7486, 0.9255, 0.2612], ["P", 0.3894, 0.6721, 0.0814], ["O", 0.7803, 0.797, 0.7166], ["O", 0.3373, 0.5536, 0.0694], ["O", 0.5953, 0.5066, 0.8758], ["O", 0.3052, 0.143, 0.7442], ["Mg", 0.2025, 0.4838, 0.0148], ["O", 0.4478, 0.2444, 0.3736], ["O", 0.4802, 0.0341, 0.7306], ["Mg", 0.4938, 0.9053, 0.3219], ["Mg", 0.6637, 0.2243, 0.6818], ["O", 0.6377, 0.801, 0.3124], ["O", 0.7266, 0.3335, 0.9901], ["O", 0.064, 0.0522, 0.4482], ["O", 0.5357, 0.4095, 0.4528], ["Mg", 0.2671, 0.9118, 0.4386], ["Mg", 0.9672, 0.5678, 0.9531], ["O", 0.9805, 0.9514, 0.968], ["Mg", 0.0182, 0.3519, 0.6127], ["Mg", 0.6249, 0.2719, 0.3887], ["O", 0.9681, 0.5441, 0.2777], ["O", 0.2092, 0.2068, 0.4001], ["O", 0.7952, 0.5369, 0.0395], ["O", 0.3944, 0.7926, 0.4132], ["P", 0.1581, 0.1293, 0.4927], ["O", 0.4444, 0.1458, 0.9028], ["P", 0.64, 0.6712, 0.3413], ["O", 0.0025, 0.3797, 0.4451], ["Mg", 0.9947, 0.0168, 0.1145], ["Mg", 0.6444, 0.6077, 0.9977], ["O", 0.1485, 0.8139, 0.3746], ["O", 0.2487, 0.0463, 0.542], ["O", 0.6434, 0.1006, 0.0367], ["O", 0.6959, 0.0994, 0.7976], ["O", 0.7826, 0.3752, 0.3994], ["Mg", 0.3398, 0.1456, 0.2928], ["O", 0.94, 0.0039, 0.766], ["Mg", 0.3553, 0.1184, 0.0384], ["Mg", 0.8357, 0.2025, 0.2117], ["O", 0.8996, 0.2078, 0.3641], ["Mg", 0.5387, 0.567, 0.5188], ["O", 0.8972, 0.6525, 0.8315], ["Mg", 0.8186, 0.4874, 0.2784], ["O", 0.3543, 0.3401, 0.5468], ["O", 0.9333, 0.3971, 0.9761], ["O", 0.3439, 0.7345, 0.1874], ["O", 0.5146, 0.7465, 0.5873], ["Mg", 0.1531, 0.1858, 0.7415], ["O", 0.4936, 0.2531, 0.7272], ["O", 0.3365, 0.4326, 0.3624], ["P", 0.0558, 0.8372, 0.2924], ["O", 0.1136, 0.2079, 0.5888], ["O", 0.4679, 0.1462, 0.1532], ["O", 0.8353, 0.3662, 0.1629], ["O", 0.3121, 0.8263, 0.5945], ["P", 0.5931, 0.1097, 0.1568], ["O", 0.9006, 0.1458, 0.9237], ["O", 0.5379, 0.5, 0.6746], ["Mg", 0.4036, 0.3945, 0.6884], ["O", 0.1322, 0.3436, 0.2167], ["O", 0.6569, 0.1614, 0.5242], ["Mg", 0.7858, 0.9726, 0.727], ["O", 0.52, 0.6178, 0.347], ["O", 0.2712, 0.4153, 0.7824], ["O", 0.7071, 0.7273, 0.9007], ["P", 0.362, 0.8748, 0.9398], ["O", 0.3368, 0.7449, 0.9789], ["P", 0.4305, 0.1475, 0.7746], ["P", 0.1468, 0.2539, 0.1289], ["O", 0.4899, 0.8912, 0.9359], ["O", 0.755, 0.0125, 0.4051]]}, "run_times": ["r²SCAN and HSE06 on the channel's crystal in our DFT code (4 atoms): 11 s on 16 vCPUs (Intel Xeon).", "melt, quench and vibrations of the glass with PET-MAD, 6 runs (117 atoms): 2,552 to 2,746 s each on 4 vCPUs (AMD EPYC).", "r²SCAN relaxation of the glass in our DFT code, 6 runs (117 atoms): 123 to 1,277 s each on 16 vCPUs (AMD EPYC, Intel Xeon).", "levels of the glass in our DFT code, once with HSE06 and twice with dielectric-dependent PBE0, 6 runs (117 atoms): 252 to 378 s each on 16 vCPUs (AMD EPYC, Intel Xeon).", "melt and quench of the insulator on the channel with PET-MAD, 10 runs (307 atoms): 865 to 2,162 s each on 16 vCPUs (AMD EPYC, Intel Xeon).", "r²SCAN relaxation of the stack in our DFT code, 10 runs (397 atoms): 474 to 1,137 s each on 16 vCPUs (Intel Xeon)."]}